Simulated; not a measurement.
{"formula": "(NH4)3Ta2(NH)3Cl7", "space_group": "Cmcm", "property": "phonon spectrum", "method": {"name": "harmonic phonons by finite displacements in r²SCAN+rVV10", "program": "Our DFT code for the forces and phonopy 4.13 for the interpolation, with our own scripts for the force constants and sums", "known_error": "In our tests of r²SCAN, 11 of 136 crystals with a measured structure had an imaginary mode, and in 7 crystals whose lowest mode was at 20i to 73i cm⁻¹, VASP's lay within 9 cm⁻¹ of it."}, "notes": ["The force constants are from frozen waves at 6 distinct wavevectors, on a superlattice that is at least 15 Å across.", "The LO–TO splitting is from Born charges and ε∞ found by perturbation theory in our DFT code with r²SCAN.", "The zone's boundary is listed only where a wave doubles the cell.", "The dispersion's lines are in the reciprocal axes of the conventional cell, and run from Γ up to the wave that doubles the primitive cell. A point with * is interpolated, which is least sure for the lowest branches, and can make a real mode imaginary. At ζ = 0 the longitudinal modes have their shift for that direction. Only the lowest and the highest modes are listed, and … stands for the rest.", "A negative frequency is an imaginary one.", "Wavevectors q are in the reciprocal axes of the conventional cell. After ≡ comes the shortest equivalent one.", "The values leave out spin–orbit coupling.", "The remaining notes are on the crystal's structure and ground state.", "The gap in r²SCAN+rVV10 is typically 20 to 30% too narrow, by our tests."], "caution": "Some of these results are doubtful; see the notes after them.", "values": {"has_imaginary_modes": true, "most_imaginary_frequency_cm-1": -432, "most_imaginary_at": "Γ", "highest_frequency_cm-1": 3528, "optical_frequencies_at_gamma_cm-1": [-432, -296, -233, -225, -183, -159, -141, -135, -101, -88, -80, -69, -34, -30, -27, -13, -13, 25, 34, 38, 40, 47, 52, 52, 60, 62, 62, 72, 73, 73, 75, 82, 83, 83, 83, 93, 95, 102, 105, 107, 111, 113, 114, 115, 116, 117, 122, 125, 126, 129, 132, 135, 138, 140, 141, 151, 151, 155, 161, 162, 163, 167, 179, 195, 199, 202, 218, 218, 225, 240, 241, 242, 245, 252, 268, 270, 271, 276, 278, 279, 281, 283, 294, 295, 295, 296, 297, 299, 301, 302, 305, 318, 322, 324, 349, 355, 357, 358, 360, 360, 376, 389, 401, 415, 436, 453, 608, 658, 663, 729, 750, 804, 859, 883, 919, 932, 965, 1356, 1358, 1360, 1366, 1412, 1417, 1418, 1428, 1445, 1450, 1459, 1462, 1463, 1466, 1470, 1470, 1470, 1474, 1665, 1667, 1669, 1670, 1670, 1672, 1677, 1677, 1686, 1689, 1707, 1710, 2658, 2659, 2738, 2754, 3327, 3328, 3362, 3362, 3364, 3365, 3413, 3413, 3424, 3427, 3428, 3436, 3441, 3441, 3443, 3444, 3466, 3466, 3468, 3472, 3496, 3496, 3497, 3498, 3526, 3527], "frequencies_at_zone_boundary_cm-1": {"q = (1, 0, 0) ≡ (0, 1, 0)": [-431, -297, -234, -226, -181, -158, -138, -131, -95, -94, -77, -72, -41, -26, -24, -23, -22, -8, 19, 28, 29, 33, 43, 45, 52, 53, 55, 57, 57, 63, 70, 73, 74, 76, 77, 86, 87, 90, 95, 97, 98, 100, 109, 112, 114, 114, 115, 115, 117, 118, 123, 129, 133, 134, 135, 135, 142, 143, 144, 148, 153, 159, 169, 171, 179, 179, 197, 202, 203, 216, 218, 220, 239, 240, 244, 246, 262, 268, 269, 275, 275, 279, 283, 284, 291, 292, 292, 296, 296, 296, 300, 303, 311, 312, 321, 322, 322, 349, 354, 357, 358, 360, 362, 376, 396, 401, 425, 429, 453, 608, 657, 663, 729, 773, 804, 883, 886, 918, 942, 965, 1356, 1358, 1359, 1367, 1415, 1417, 1418, 1429, 1446, 1449, 1459, 1461, 1462, 1469, 1470, 1471, 1474, 1479, 1667, 1667, 1668, 1670, 1673, 1674, 1676, 1677, 1684, 1690, 1707, 1710, 2655, 2662, 2742, 2756, 3327, 3328, 3362, 3362, 3364, 3366, 3413, 3413, 3424, 3428, 3429, 3437, 3441, 3441, 3443, 3443, 3466, 3469, 3471, 3471, 3496, 3496, 3497, 3498, 3526, 3527], "q = (1/2, 1/2, 0)": [-430, -295, -233, -226, -182, -158, -138, -137, -96, -90, -81, -74, -32, -23, 18, 18, 19, 28, 29, 39, 40, 41, 45, 49, 51, 58, 59, 61, 62, 66, 69, 70, 73, 73, 79, 82, 83, 86, 94, 97, 100, 102, 105, 111, 111, 115, 116, 118, 121, 122, 124, 127, 129, 129, 132, 136, 138, 141, 149, 150, 155, 160, 160, 164, 178, 179, 186, 199, 204, 213, 214, 225, 241, 241, 245, 246, 247, 273, 279, 279, 280, 284, 284, 288, 293, 294, 294, 295, 296, 297, 298, 301, 305, 312, 322, 324, 331, 339, 342, 349, 360, 372, 373, 376, 390, 401, 430, 437, 453, 608, 658, 663, 729, 761, 804, 871, 883, 918, 931, 965, 1357, 1358, 1363, 1364, 1413, 1417, 1418, 1430, 1447, 1448, 1459, 1461, 1465, 1467, 1468, 1470, 1472, 1478, 1666, 1667, 1668, 1670, 1671, 1674, 1675, 1677, 1686, 1688, 1707, 1710, 2660, 2686, 2738, 2754, 3327, 3328, 3363, 3363, 3364, 3365, 3415, 3418, 3424, 3427, 3428, 3436, 3441, 3441, 3443, 3443, 3467, 3467, 3470, 3470, 3496, 3496, 3498, 3498, 3526, 3528], "q = (0, 0, 1/2)": [-381, -381, -216, -216, -107, -107, -94, -94, -85, -85, -73, -73, -24, -24, 9, 9, 19, 19, 34, 34, 36, 36, 50, 50, 53, 53, 64, 64, 75, 75, 84, 84, 86, 86, 90, 90, 101, 101, 102, 102, 107, 107, 114, 114, 115, 115, 116, 116, 122, 122, 128, 128, 138, 138, 141, 141, 142, 142, 152, 152, 160, 160, 164, 164, 179, 179, 193, 193, 201, 201, 217, 217, 240, 240, 254, 254, 264, 264, 266, 266, 276, 276, 282, 282, 287, 287, 289, 289, 293, 293, 298, 298, 302, 302, 311, 311, 350, 350, 353, 353, 364, 364, 378, 378, 402, 402, 412, 412, 627, 627, 681, 681, 746, 746, 834, 834, 892, 892, 948, 948, 1357, 1357, 1362, 1362, 1414, 1414, 1424, 1424, 1447, 1447, 1463, 1463, 1464, 1464, 1467, 1467, 1475, 1475, 1668, 1668, 1669, 1669, 1672, 1672, 1673, 1673, 1686, 1686, 1708, 1708, 2658, 2658, 2743, 2743, 3328, 3328, 3362, 3362, 3364, 3364, 3413, 3413, 3427, 3427, 3432, 3432, 3441, 3441, 3444, 3444, 3466, 3466, 3468, 3468, 3498, 3498, 3500, 3500, 3527, 3527], "q = (1, 0, 1/2) ≡ (0, 1, 1/2)": [-380, -380, -216, -216, -107, -107, -94, -94, -85, -85, -74, -74, -28, -28, -8, -8, 24, 24, 31, 31, 33, 33, 50, 50, 63, 63, 64, 64, 79, 79, 84, 84, 91, 91, 91, 91, 97, 97, 100, 100, 105, 105, 107, 107, 113, 113, 115, 115, 123, 123, 126, 126, 132, 132, 133, 133, 146, 146, 150, 150, 163, 163, 176, 176, 177, 177, 189, 189, 200, 200, 218, 218, 242, 242, 251, 251, 265, 265, 269, 269, 277, 277, 280, 280, 287, 287, 289, 289, 292, 292, 299, 299, 306, 306, 313, 313, 351, 351, 352, 352, 364, 364, 379, 379, 402, 402, 412, 412, 627, 627, 682, 682, 728, 728, 838, 838, 892, 892, 950, 950, 1357, 1357, 1361, 1361, 1416, 1416, 1422, 1422, 1447, 1447, 1462, 1462, 1463, 1463, 1470, 1470, 1475, 1475, 1669, 1669, 1669, 1669, 1671, 1671, 1673, 1673, 1686, 1686, 1708, 1708, 2658, 2658, 2745, 2745, 3328, 3328, 3362, 3362, 3364, 3364, 3413, 3413, 3427, 3427, 3433, 3433, 3441, 3441, 3444, 3444, 3466, 3466, 3468, 3468, 3498, 3498, 3500, 3500, 3527, 3527], "q = (1/2, 1/2, 1/2)": [-380, -380, -216, -216, -97, -97, -88, -88, -82, -82, -75, -75, -36, -36, 25, 25, 29, 29, 39, 39, 48, 48, 50, 50, 62, 62, 67, 67, 80, 80, 81, 81, 84, 84, 87, 87, 89, 89, 99, 99, 106, 106, 108, 108, 110, 110, 115, 115, 118, 118, 126, 126, 131, 131, 139, 139, 144, 144, 151, 151, 158, 158, 168, 168, 181, 181, 189, 189, 202, 202, 218, 218, 243, 243, 245, 245, 269, 269, 274, 274, 278, 278, 282, 282, 288, 288, 291, 291, 293, 293, 298, 298, 305, 305, 313, 313, 335, 335, 357, 357, 369, 369, 380, 380, 402, 402, 414, 414, 627, 627, 681, 681, 733, 733, 836, 836, 890, 890, 949, 949, 1358, 1358, 1360, 1360, 1415, 1415, 1423, 1423, 1447, 1447, 1462, 1462, 1464, 1464, 1466, 1466, 1477, 1477, 1668, 1668, 1670, 1670, 1671, 1671, 1674, 1674, 1686, 1686, 1708, 1708, 2661, 2661, 2743, 2743, 3327, 3327, 3363, 3363, 3363, 3363, 3415, 3415, 3426, 3426, 3433, 3433, 3441, 3441, 3444, 3444, 3466, 3466, 3467, 3467, 3498, 3498, 3499, 3499, 3527, 3527]}, "dispersion_cm-1": {"(ζ, 0, 0)": {"ζ = 0": [-430, -296, -233, -225, -183, -159, -141, -135, -101, -88, -80, -69, -30, -28, -27, "…", 3496, 3496, 3497, 3498, 3526, 3527], "ζ = 1/2*": [-430, -295, -233, -226, -182, -158, -138, -137, -96, -91, -81, -74, -28, -26, -7, "…", 3496, 3496, 3498, 3498, 3526, 3528], "ζ = 1": [-431, -297, -234, -226, -181, -158, -138, -131, -95, -94, -77, -72, -41, -26, -24, "…", 3496, 3497, 3498, 3526, 3527]}, "(0, ζ, 0)": {"ζ = 0": [-432, -296, -233, -225, -183, -159, -135, -131, -101, -88, -80, -69, -34, -30, -27, "…", 3496, 3496, 3497, 3498, 3526, 3527], "ζ = 1/2*": [-431, -296, -233, -226, -182, -158, -136, -131, -99, -89, -79, -71, -39, -33, -22, "…", 3496, 3497, 3498, 3526, 3527], "ζ = 1": [-431, -297, -234, -226, -181, -158, -138, -131, -95, -94, -77, -72, -41, -26, -24, "…", 3496, 3497, 3498, 3526, 3527]}, "(0, 0, ζ)": {"ζ = 0": [-432, -296, -232, -225, -183, -141, -135, -103, -88, -80, -69, -66, -34, -30, -13, "…", 3497, 3498, 3498, 3526, 3527], "ζ = 1/4*": [-418, -329, -225, -220, -149, -124, -121, -90, -83, -82, -80, -60, -32, -19, -8, "…", 3498, 3499, 3499, 3527, 3527], "ζ = 1/2": [-381, -381, -216, -216, -107, -107, -94, -94, -85, -85, -73, -73, -24, -24, 9, 9, 19, 19, 34, 34, 36, 36, 50, 50, 53, 53, 64, 64, 75, 75, "…", 3466, 3466, 3467, 3467, 3498, 3498, 3500, 3500, 3527, 3527]}}, "density_of_states": {"bin_width_cm-1": 200, "percent_of_modes": [30, 21, 2, 3, 3, 0, 2, 8, 7, 0, 0, 0, 0, 2, 0, 0, 3, 11], "percent_imaginary": 8.1}, "mean_frequency_cm-1": null, "zero_point_energy_meV_per_atom": null, "vibrational_entropy_J_per_K_mol_atoms": null, "isochoric_heat_capacity_J_per_K_mol_atoms": null}, "structure": {"cell": {"a": 10.813, "b": 19.012, "c": 7.758}, "sites": [["Ta", "4a", 0, 0, 0], ["Ta", "4c", 0, 0.1746, 0.25], ["N", "4c", 0, 0.5989, 0.25], ["N", "4c", 0, 0.9681, 0.25], ["N", "8f", 0, 0.1054, 0.0687], ["N", "8g", 0.2613, 0.8597, 0.25], ["H", "4c", 0, 0.9147, 0.25], ["H", "8f", 0, 0.1373, 0.5374], ["H", "8f", 0, 0.4331, 0.6439], ["H", "8g", 0.0775, 0.6299, 0.25], ["H", "8g", 0.2045, 0.9028, 0.25], ["H", "8g", 0.1473, 0.3805, 0.25], ["H", "16h", 0.2486, 0.1704, 0.6426], ["Cl", "4c", 0, 0.4387, 0.25], ["Cl", "8e", 0.224, 0, 0], ["Cl", "8f", 0, 0.2686, 0.0225], ["Cl", "8g", 0.2243, 0.1871, 0.25]], "relaxed_in": "r²SCAN+rVV10", "starting_structure": "a measured one from the Crystallography Open Database"}, "ground_state": {"method": "r²SCAN+rVV10", "program": "our DFT code", "energy_above_hull_meV_per_atom": 95, "magnetic_order": "none"}, "notes_on_the_results": {"notes": ["There are imaginary modes at 6 of the 6 wavevectors that were calculated. The lowest calculated mode is 432i cm⁻¹ at Γ. It has 97% of its kinetic energy on H, and moves the atoms mostly along a. H moves furthest. So the crystal would distort at 0 K, unless zero-point motion prevents it. Heat can make such a structure stable, which harmonic phonons can't show.", "The optical frequencies at Γ are without the shift of the longitudinal modes, which takes none above the highest.", "The sums over the modes don't count as values, since they need every mode to be real. With every imaginary mode, which is 8.1% of all, taken as a real one of the same size, the sums over the zone give a mean frequency of 973 cm⁻¹, a zero-point energy of 180.9 meV per atom, and at 298 K an entropy of 21.7 and a heat capacity of 14.5 J/(K·mol of atoms). The lowest gap in the spectrum runs from 225 to 239 cm⁻¹.", "The remaining notes are on the crystal's structure and ground state.", "The crystal's relaxation moved far from the starting structure.", "Its volume ends 6% larger and its cell's a ends 6% longer than in the measured structure from which it began, which is beyond the usual error."]}, "run_times": {"this_property": ["Our DFT code, r²SCAN+rVV10 single point, 244 runs: from 13 s (60 atoms, 32 k-points) to 2.0 min (120 atoms, 16 k-points) on 16 vCPUs, summing to 2.5 h.", "Our DFT code, r²SCAN DFPT permittivity and Born charges with their ground state (60 atoms, 24 k-points, 80-point k-mesh for the density and further k-points of its own for the field's response): 5.8 min on 16 vCPUs (Intel Xeon).", "phonopy, phonon spectrum and thermal properties from given force constants (60 atoms): 17 s on 4 vCPUs (AMD EPYC).", "phonopy, phonon density of states from given force constants (60 atoms): 5 s on 4 vCPUs (AMD EPYC).", "phonopy, phonon dispersion from given force constants (60 atoms): 3 s on 4 vCPUs (AMD EPYC).", "Together these used 42 vCPU-hours."]}}